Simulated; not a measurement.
{"formula": "Li6RuH8", "space_group": "Fm-3m", "property": "Mössbauer parameters", "of": {"nucleus": "99Ru"}, "method": {"name": "r²SCAN", "program": "dft", "known_error": "In our tests its isomer shifts missed 11 measured ones by 0.06 mm/s on average, of a range of 1.9."}, "notes": ["The parameters are for atoms at rest. Velocities are for the γ ray of 89.4 keV.", "The isomer shift is against Ru metal, from the density at the nucleus by a straight line that is fitted to the measured shifts of 11 sites. Four of those are complex ions, which we calculated in salts of our own choice.", "The remaining notes are on the crystal's structure and ground state.", "The gap in r²SCAN is typically 20 to 30% too narrow, by our tests."], "structure": {"cell": {"a": 7.953}, "sites": [["Li", "24d", 0, 0.25, 0.25], ["Ru", "4a", 0, 0, 0], ["H", "8c", 0.25, 0.25, 0.25], ["H", "24e", 0.2173, 0, 0]], "relaxed_in": "r²SCAN", "starting_structure": "a calculated one, made by putting other elements into a structure from the Materials Project or the Crystallography Open Database and relaxing it with the learned potential PET-OMat"}, "values": {"sites": {"Ru": {"isomer_shift_mm_per_s": -0.3, "quadrupole_coupling_mm_per_s": 0}}}, "ground_state": {"method": "r²SCAN", "program": "dft", "energy_above_hull_meV_per_atom": 13, "magnetic_order": "none"}, "notes_on_the_results": {"notes": ["By Löwdin's projections, Ru's d orbitals hold 7.72 electrons. These counts move charge from anions to cations, so they compare only between sites with like neighbours, and to about 0.03 electron."]}, "run_times": {"this_property": ["r²SCAN single point with electric field gradients (15 atoms, 7×7×7 k-mesh): 4 s on 4 vCPUs (Intel Xeon).", "r²SCAN single point (15 atoms, 7×7×7 k-mesh): 7 s on 4 vCPUs (Intel Xeon).", "Together these used 44 vCPU-seconds."]}}